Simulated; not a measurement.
{"formula": "Ba(N3)2", "space_group": "P2_1/m", "property": "the electronic and static permittivities, Born charges and optical vibrations at Γ", "method": {"name": "the dielectric response, starting from the crystal as relaxed in HSEsol", "program": "our DFT code", "run_in": "HSEsol", "by_quantity": ["birefringence: HSEsol, of the electrons alone, at long wavelengths; in size", "refractive index: HSEsol, of the electrons alone, at long wavelengths"], "in_general": "Perturbation theory gives the electronic permittivity and, except in most magnets, the Born charges. Where it can't take the ground state's functional, another stands in. Harmonic vibrations give the ions' part. Against measurements, r²SCAN's electronic permittivity was typically 5% off (HSE06's 2%), at worst 31% high or 66% low, and the top frequency 3%. Across 120 crystals, r²SCAN's static permittivity was typically 4% off below 20, and 21% above. Our DFT code gives the electrons' response and force constants. A repeat uses VASP. Our own scripts take slopes where runs give only forces or Berry phases, impose symmetry and sum rules, find the modes, and apply Gonze and Lee's formulas.", "caveats": ["Our DFT code calculated the response to a field and the vibrations at Γ by perturbation theory in HSEsol, for the relaxed crystal. The force constants come from a coarser k-mesh than usual, and are corrected by the change that r²SCAN shows between the two. The field's k-mesh was a little too coarse. So the response is corrected by two thirds of the change that r²SCAN shows from that mesh to a converged one, since HSE06's electronic permittivity changed by about that share in our tests."]}, "values": {"electronic_permittivity": 2.95, "static_permittivity": 7.0, "refractive_index": 1.719, "birefringence": 0.318, "lowest_optical_vibration_at_Γ_in_cm⁻¹": 46, "highest_vibration_at_Γ_without_the_longitudinal_shift_in_cm⁻¹": 2273, "highest_vibration_at_Γ_with_the_longitudinal_shift_in_cm⁻¹": 2324}, "structure": {"cell": {"a": 5.41, "b": 4.334, "c": 9.523, "beta": 99.27}, "sites": [["Ba", "2e", 0.1714, 0.25, 0.2169], ["N", "2e", 0.1388, 0.25, 0.9034], ["N", "2e", 0.3504, 0.25, 0.8913], ["N", "2e", 0.5603, 0.25, 0.8818], ["N", "2e", 0.7087, 0.25, 0.3343], ["N", "2e", 0.7429, 0.25, 0.458], ["N", "2e", 0.7767, 0.25, 0.582]], "relaxed_in": "HSEsol", "starting_structure": "a measured one from the Crystallography Open Database"}, "notes_on_the_results": {"notes": ["Our DFT code calculated the response to a field and the vibrations at Γ by perturbation theory in HSEsol, for the relaxed crystal. The force constants come from a coarser k-mesh than usual, and are corrected by the change that r²SCAN shows between the two. The field's k-mesh was a little too coarse. So the response is corrected by two thirds of the change that r²SCAN shows from that mesh to a converged one, since HSE06's electronic permittivity changed by about that share in our tests. Uncorrected, its mean is 2.93.", "Electronic permittivity ε∞, with the ions held: 2.36 along b, and from 3.07 to 3.44 in the plane of a and c, with a mean of 2.95. Well below the gap and above the vibrations, the mean gives a refractive index of 1.719, and the birefringence is 0.318.", "Born charges in e, as means over directions, with their range over an element's sites: Ba +2.89, N −1.66 to +1.55.", "Static permittivity, with the ions free and the cell held: 5.31 along b, and from 7.46 to 8.34 in the plane of a and c, with a mean of 7.04. Of the 4.08 that the ions add to the mean, 1.28 comes from the vibration at 148 cm⁻¹ (kinetic energy 70% N and 30% Ba), 1.21 from that at 124 cm⁻¹ (66% N and 34% Ba) and 0.46 from that at 120 cm⁻¹ (82% N and 18% Ba). The lowest vibration that adds 0.1 or more is at 107 cm⁻¹ (95% N), and adds 0.16. The polar vibrations' mean frequency, weighted by what each adds and taken over inverse squares, is 140 cm⁻¹.", "Optical vibrations at Γ, without the longitudinal shift, run from 46 to 2273 cm⁻¹, and number 39. The lowest one's kinetic energy is 73% Ba and 27% N, and the highest one's 100% N. With the field that a long polar wave brings, the highest frequency in any direction is 2324 cm⁻¹."]}, "run_times": {"this_calculation": ["Our DFT code, HSEsol DFPT Γ-point phonons with their ground state (14 atoms, 18 k-points): 16 min on 16 vCPUs (AMD EPYC).", "Our DFT code, r²SCAN DFPT Γ-point phonons with their ground state, 2 runs (14 atoms): 54 s (18 k-points) and 83 s (48 k-points) on 16 vCPUs (AMD EPYC).", "Our DFT code, HSEsol single point (14 atoms, 12 k-points): 17 s on 16 vCPUs (Intel Xeon).", "Our DFT code, HSEsol DFPT permittivity and Born charges with their ground state (14 atoms, 12 k-points): 4.8 min on 16 vCPUs (Intel Xeon).", "Our DFT code, r²SCAN DFPT permittivity and Born charges with their ground state (14 atoms, 12 k-points): 31 s on 4 vCPUs (AMD EPYC).", "Our DFT code, r²SCAN DFPT permittivity and Born charges with their ground state (14 atoms, 48 k-points, 192-point k-mesh for the field's response in a reduced basis): 48 s on 16 vCPUs (AMD EPYC).", "Together these used 6.4 vCPU-hours."]}}